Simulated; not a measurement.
{"formula": "GeAsSe", "space_group": "Pnna", "property": "a dopant's or impurity's charge states, levels and formation energy", "of": {"defect": "interstitial Pd"}, "series": ["Guests between the atoms in GeAsSe (Pnna)", "Pd between the atoms in different crystals"], "results": {"r²SCAN+rVV10": {"method": {"name": "r²SCAN+rVV10 supercell at one k-point, searched from several starting structures in PBEsol, corrected for its size, and set against HSE06's band edges, with the energies of the states that are stable or nearly so from a larger supercell of 96 atoms", "program": "VASP 6.6.1 for the supercells and the alignment of the band edges, and our DFT code for the host's permittivities, gap in HSE06 and competing phases, with our own scripts for the search, the relaxations and the size correction", "known_error": "As it's run here, against 10 measured levels of interstitials (all in Si or Ge), this method was 0.08 eV off on average, or 7% of the gap (18% at worst), where guessing mid-gap is 27% off. Any that it didn't find in the gap (2) count as at its edge. That passed our mark. As it's run here, against 33 measured levels of 4d and 5d metals on a site (21 in Si or Ge), this method was 0.18 eV off on average, or 14% of the gap (35% at worst), and mostly too high, where guessing mid-gap is 26% off. Any that it didn't find in the gap (5) count as at its edge. That passed our mark. The tests of the method as it's run here weren't blind: the calculation, and our rules for which values count, were refined after results on those cases had been seen, though nothing was fitted to them. Formation energies were checked only for 8 interstitial 3d metals in Si, and were 0.43 eV (16%) from measured ones on average, and mostly too low.", "formation_energies": "They are VASP's, all lowered by 0.02 eV, which is our DFT code's difference from it on single points at a charge of 0, each with its own elements. That is because VASP's PAW files here are lighter."}, "values": {"host_band_gap_in_HSE06_eV": 2.27, "stable_charges": [2, 1, 0], "further_charges_may_be_stable": true, "transition_levels": [{"charges": "+2/+1", "above_valence_band_eV": 0.45, "below_conduction_band_eV": 1.82}, {"charges": "+1/0", "above_valence_band_eV": 0.74, "below_conduction_band_eV": 1.53}], "formation_energy_with_fermi_level_at_valence_band_top_eV": {"+2": 0.16, "+1": 0.61, "0": 1.35}, "formation_energy_with_fermi_level_in_mid_gap_eV": 1.35, "growth_for_these_energies": {"favours_the_defect": "most", "chemical_potentials_from_elements_at_0_K_eV": {"Pd": -0.86}, "in_equilibrium_with": ["solid PdAs₂ from the Materials Project", "solid PdGeSe (structure by analogy)"]}, "unpaired_electrons": {"+2": 0, "+1": 1, "0": 0}}, "bader_charges": {"method": "Bader's partition of r²SCAN+rVV10's density in our DFT code, on VASP's structures and spins, in units of e. They are usually much smaller than formal charges.", "by_the_cell's_charge": {"+2": {"guest": 0.08, "nearest_neighbours": [{"element": "As", "count": 3, "mean_charge": -0.17, "in_the_perfect_crystal": -0.15}, {"element": "Se", "count": 1, "mean_charge": -0.43, "in_the_perfect_crystal": -0.56}]}, "+1": {"guest": 0.04, "nearest_neighbours": [{"element": "As", "count": 3, "mean_charge": -0.17, "in_the_perfect_crystal": -0.15}, {"element": "Se", "count": 1, "mean_charge": -0.48, "in_the_perfect_crystal": -0.56}]}, "0": {"guest": -0.1, "nearest_neighbours": [{"element": "As", "count": 2, "mean_charge": -0.14, "in_the_perfect_crystal": -0.15}, {"element": "Se", "count": 2, "mean_charge": -0.5, "in_the_perfect_crystal": -0.55}]}}}, "second_code": {"method": "Our DFT code repeated the stable states in r²SCAN+rVV10 as single points on VASP's structures and spins, with its own PAW files and its own energies of the elements. It then searched each for a lower electronic state, with the spin free and the atoms held. The structures, the band edges, any change in a larger supercell and any hydrogen-like estimate are taken from the first calculation, so those aren't checked.", "levels_above_valence_band": {"(+2/+1)": {"VASP_eV": 0.45, "dft_eV": 0.45, "difference_as_percent_of_the_gap": -0.2}, "(+1/0)": {"VASP_eV": 0.74, "dft_eV": 0.74, "difference_as_percent_of_the_gap": 0.1}}, "formation_energy_from_the_elements_in_mid_gap": {"VASP_eV": 0.51, "dft_eV": 0.49, "difference_as_percent": -3.7}, "search_by_charge": {"+2": "It found no state more than 0.05 eV lower.", "+1": "It found no state more than 0.05 eV lower.", "0": "It found no state more than 0.05 eV lower."}}, "g0w0": {"method": "Our DFT code ran G₀W₀ from r²SCAN, without spin–orbit coupling, on the host's own cell, with a k-mesh of 3×2×2, and on the defect's closed shells, with the supercell's 48 sites and one k-point. A closed shell's quasiparticle gives the level with the atoms held, and our own code corrects that for the cell's size, taking its charge as a point. VASP's energy of the relaxation that follows is added where an electron leaves, and subtracted where one arrives. A level that takes several electrons at once is the mean of its steps. These levels weren't converged in the cell's size or checked against measurements, and a d or f level can depend strongly on the functional from which G₀W₀ starts.", "host's_gap_eV": 2.42, "levels": {"(+2/+1)": {"r²SCAN+rVV10's_level_as_percent_of_HSE06's_gap": 20, "G₀W₀'s_level_above_its_valence_band_eV": 0.46, "as_percent_of_its_gap": 19, "steps": [{"from_charge": 2, "to_charge": 1, "G₀W₀'s_level_with_the_atoms_held_eV": 0.74, "r²SCAN+rVV10's_relaxation_energy_eV": 0.15, "change_in_a_larger_supercell_eV": -0.13}]}, "(+1/0)": {"r²SCAN+rVV10's_level_as_percent_of_HSE06's_gap": 32, "G₀W₀'s_level_above_its_valence_band_eV": 0.74, "as_percent_of_its_gap": 30, "steps": [{"from_charge": 0, "to_charge": 1, "G₀W₀'s_level_with_the_atoms_held_eV": 0.31, "r²SCAN+rVV10's_relaxation_energy_eV": 0.44, "doubt": "Relaxed from its copy nearest the initial structure, the final state lies 0.06 eV higher in this supercell, so the relaxation energy is unsure by at least that difference.", "change_in_a_larger_supercell_eV": -0.01}]}}}}, "HSE06": {"method": {"name": "HSE06 supercell at one k-point, with the atoms relaxed from where r²SCAN+rVV10 left them after a search in PBEsol, and corrected for its size, with r²SCAN+rVV10's changes of energy in a larger supercell of 96 atoms", "program": "Our DFT code, after the semilocal runs in VASP 6.6.1, with our own scripts for the search, the relaxations and the size correction", "known_error": "As it's run here, against 9 measured levels of interstitials (all in Si or Ge), this method was 0.13 eV off on average, or 12% of the gap (28% at worst), where guessing mid-gap is 26% off. Any that it didn't find in the gap (2) count as at its edge. That missed our pass mark, since it lacked over a fifth of the levels. It gave no value for 1 more. As it's run here, against 33 measured levels of 4d and 5d metals on a site (21 in Si or Ge), this method was 0.12 eV off on average, or 10% of the gap (32% at worst), and mostly too high, where guessing mid-gap is 26% off. Any that it didn't find in the gap (6) count as at its edge. That passed our mark. The tests of the method as it's run here weren't blind: the calculation, and our rules for which values count, were refined after results on those cases had been seen, though nothing was fitted to them."}, "values": {"host_band_gap_eV": 2.29, "stable_charges": [2, 1, 0], "further_charges_may_be_stable": true, "transition_levels": [{"charges": "+2/+1", "above_valence_band_eV": 0.45, "below_conduction_band_eV": 1.84}, {"charges": "+1/0", "above_valence_band_eV": 0.82, "below_conduction_band_eV": 1.47}], "capture_of_a_carrier": {"charge_before": 1, "captures": "electron", "zero_phonon_line_eV": 1.47, "relaxation_energy_eV": 0.33, "mean_phonon_energy_meV": 12, "huang_rhys_factor": null, "classical_barrier_to_nonradiative_capture_eV": 1.0, "emission_peak_if_radiative_eV": 1.14, "emission_width_at_300_K_eV": 0.31}}}, "DD-RSH-CAM": {"method": {"name": "DD-RSH-CAM supercell at one k-point, with the atoms relaxed from where r²SCAN+rVV10 left them after a search in PBEsol, and corrected for its size, with r²SCAN+rVV10's changes of energy in a larger supercell of 96 atoms", "program": "Our DFT code, after the semilocal runs in VASP 6.6.1, with our own scripts for the search, the relaxations and the size correction", "known_error": "As it's run here, against 9 measured levels of interstitials (all in Si or Ge), this method was 0.23 eV off on average, or 20% of the gap (54% at worst), and mostly too high, where guessing mid-gap is 26% off. Any that it didn't find in the gap (2) count as at its edge. That missed our pass mark, since it lacked over a fifth of the levels. It gave no value for 1 more. As it's run here, against 31 measured levels of 4d and 5d metals on a site (21 in Si or Ge), this method was 0.17 eV off on average, or 13% of the gap (32% at worst), and mostly too high, where guessing mid-gap is 25% off. Any that it didn't find in the gap (6) count as at its edge. That passed our mark. It gave no value for 2 more. The tests of the method as it's run here weren't blind: the calculation, and our rules for which values count, were refined after results on those cases had been seen, though nothing was fitted to them."}, "values": {"host_band_gap_eV": 2.46, "stable_charges": [2, 1, 0], "further_charges_may_be_stable": true, "transition_levels": [{"charges": "+2/+1", "above_valence_band_eV": 0.43, "below_conduction_band_eV": 2.03}, {"charges": "+1/0", "above_valence_band_eV": 0.95, "below_conduction_band_eV": 1.51}]}}}, "formation_energy_from_the_elements_in_mid_gap": {"about": "The guest comes from its element at 0 K, and any atom that it replaces returns to its own, so no compound limits their chemical potentials. The Fermi level is in the middle of HSE06's gap, and each method has its own lowest charge there. The elements have r²SCAN's structures and magnetic orders in each method, but for weak moments and moves worth under 0.05 eV, and any change that r²SCAN found in a larger supercell is added in each. Unless it's noted otherwise, the r²SCAN and rev-vdW-DF2 values are VASP's, shifted by our DFT code's difference from it on single points in r²SCAN. The HSE06 value comes from the same code and supercells as its levels, with no dispersion forces. The rev-vdW-DF2 value comes from single points in VASP on r²SCAN's structures and spins, at each charge within 0.5 eV of the lowest in r²SCAN. HSE06's and rev-vdW-DF2's formation energies haven't been checked against measurements. HSE06's value rests on elemental Pd, and a hybrid is poorly suited to a metal with partly filled d bands.", "r²SCAN+rVV10": {"program": "VASP, shifted towards our DFT code", "charge": 0, "energy_eV": 0.49}, "HSE06": {"program": "our DFT code", "charge": 0, "energy_eV": 0.17, "by_charge_with_fermi_level_at_valence_band_top_eV": {"+2": -1.09, "+1": -0.64, "0": 0.17}}, "rev-vdW-DF2": {"program": "VASP, shifted towards our DFT code", "charge": 0, "energy_eV": 0.41}, "agreement": {"on_the_sign": "they agree", "spread_eV": 0.32, "spread_as_percent_of_the_mean_size": 90}}, "explaining_quantities": {"about": "These are for the first supercell, and the charges that came out stable, except those whose energy is only an estimate. Each functional relaxes from the last one's structure, and stops once it's predicted to gain under 8 meV more (16 in r²SCAN, after its first step), so distances may be a few hundredths of an Å off its own minimum, or still the last one's. One k-point can split bonds that should be equal, by as much as 6% for a soft centre in a narrow gap, and so a splitting of that size doesn't show a real distortion. A guest's move off its site may be false too. Orbitals are Kohn–Sham ones at the supercell's one k-point, which misses the band edges, and count from that functional's own valence-band top with no correction for the cell's charge, so they aren't transition levels. The nearest atoms needn't all be bonded.", "host_band_edges_on_r²SCAN+rVV10's_structure_with_the_mean_potentials_aligned": {"r²SCAN+rVV10": {"valence_band_top_eV": 0.0, "conduction_band_bottom_eV": 1.8}, "HSE06": {"valence_band_top_eV": -0.23, "conduction_band_bottom_eV": 2.04}}, "host_static_permittivity_in_r²SCAN_principal_values": [7.4, 12.0, 12.9], "r²SCAN+rVV10": {"moments_and_shares": "within VASP's atomic spheres", "by_charge": {"+2": {"nearest_atoms_Å": {"As": [2.39, 2.45, 2.57, 2.96], "Se": [2.57]}, "largest_move_of_a_host_atom_Å": 0.46, "the_cell's_moment_μB": 0, "highest_filled_orbital": {"eV": -0.06, "percent_on_the_guest": 12}, "lowest_empty_orbital": {"eV": 0.75, "percent_on_the_guest": 33}}, "+1": {"nearest_atoms_Å": {"As": [2.4, 2.44, 2.65, 2.94], "Se": [2.62]}, "largest_move_of_a_host_atom_Å": 0.42, "the_cell's_moment_μB": 1, "moment_on_the_guest_μB": 0.34, "highest_filled_orbital": {"eV": 0.55, "percent_on_the_guest": 34}, "lowest_empty_orbital": {"eV": 0.94, "percent_on_the_guest": 40}}, "0": {"nearest_atoms_Å": {"As": [2.39, 2.44], "Se": [2.45, 2.8]}, "largest_move_of_a_host_atom_Å": 0.47, "the_cell's_moment_μB": 0, "highest_filled_orbital": {"eV": 0.27, "percent_on_the_guest": 42}, "lowest_empty_orbital": {"eV": 1.92, "percent_on_the_guest": 4}}}}, "HSE06": {"moments_and_shares": "Hirshfeld's and Voronoi's, in our DFT code", "by_charge": {"+2": {"nearest_atoms_Å": {"As": [2.39, 2.44, 2.55], "Se": [2.56]}, "largest_move_of_a_host_atom_Å": 0.46, "the_cell's_moment_μB": 0, "highest_filled_orbital": {"eV": -0.09, "percent_on_the_guest": 3}, "lowest_empty_orbital": {"eV": 1.24, "percent_on_the_guest": 23}}, "+1": {"nearest_atoms_Å": {"As": [2.4, 2.44, 2.67, 3.0], "Se": [2.62]}, "largest_move_of_a_host_atom_Å": 0.42, "the_cell's_moment_μB": 1, "moment_on_the_guest_μB": 0.39, "highest_filled_orbital": {"eV": 0.55, "percent_on_the_guest": 20}, "lowest_empty_orbital": {"eV": 1.51, "percent_on_the_guest": 30}}, "0": {"nearest_atoms_Å": {"As": [2.4, 2.45], "Se": [2.46, 2.82]}, "largest_move_of_a_host_atom_Å": 0.49, "the_cell's_moment_μB": 0, "highest_filled_orbital": {"eV": 0.24, "percent_on_the_guest": 28}, "lowest_empty_orbital": {"eV": 2.44, "percent_on_the_guest": 3}}}}, "DD-RSH-CAM": {"moments_and_shares": "Hirshfeld's and Voronoi's, in our DFT code", "by_charge": {"+2": {"nearest_atoms_Å": {"As": [2.39, 2.44, 2.55], "Se": [2.57]}, "largest_move_of_a_host_atom_Å": 0.46, "the_cell's_moment_μB": 0, "highest_filled_orbital": {"eV": -0.11, "percent_on_the_guest": 2}, "lowest_empty_orbital": {"eV": 1.43, "percent_on_the_guest": 23}}, "+1": {"nearest_atoms_Å": {"As": [2.41, 2.45, 2.69, 3.02], "Se": [2.64]}, "largest_move_of_a_host_atom_Å": 0.43, "the_cell's_moment_μB": 1, "moment_on_the_guest_μB": 0.47, "highest_filled_orbital": {"eV": 0.39, "percent_on_the_guest": 16}, "lowest_empty_orbital": {"eV": 1.89, "percent_on_the_guest": 32}}, "0": {"nearest_atoms_Å": {"As": [2.4, 2.45], "Se": [2.46, 2.83]}, "largest_move_of_a_host_atom_Å": 0.49, "the_cell's_moment_μB": 0, "highest_filled_orbital": {"eV": 0.17, "percent_on_the_guest": 24}, "lowest_empty_orbital": {"eV": 2.6, "percent_on_the_guest": 3}}}}}, "structure": {"host": {"relaxed_in": "r²SCAN+rVV10", "relaxed_by": "our DFT code", "cell": {"a": 5.086, "b": 10.189, "c": 11.909}, "sites": [["Ge", "4c", 0.25, 0, 0.2344], ["Ge", "4d", 0.7054, 0.25, 0.25], ["As", "8e", 0.0785, 0.5855, 0.8689], ["Se", "8e", 0.0714, 0.6565, 0.3899]], "starting_structure": "a measured one from the Crystallography Open Database"}, "defect_in_r²SCAN+rVV10": {"supercell_vectors_Å": [[10.172, 0.0, 0.0], [0.0, 10.189, 0.0], [0.0, 0.0, 11.909]], "the_16_nearest_atoms_from_the_guest_by_charge_Å": {"+2": [["As", 1.55, -0.45, 1.76], ["As", -1.08, -0.02, -2.2], ["Se", -1.01, 2.13, 1.0], ["As", 0.7, -1.62, -1.87], ["As", -1.67, -2.03, 1.35], ["Se", 1.47, 2.39, -1.59], ["Ge", -0.23, -1.3, 3.22], ["As", -3.52, -0.41, 1.28], ["Ge", 0.16, 1.67, -3.44], ["Ge", -2.49, 1.25, 2.74], ["As", 3.27, -2.15, 1.35], ["Ge", 2.75, 1.4, 2.81], ["Ge", 2.52, -0.9, -3.43], ["As", 4.1, -0.12, -1.73], ["Se", -3.42, 2.43, -1.54], ["Ge", -0.04, 3.77, 2.54]], "+1": [["As", 1.63, -0.45, 1.7], ["As", -1.05, -0.11, -2.2], ["Se", -1.01, 2.19, 1.02], ["As", 0.73, -1.75, -1.86], ["As", -1.62, -2.05, 1.34], ["Se", 1.48, 2.33, -1.63], ["Ge", -0.13, -1.3, 3.17], ["As", -3.46, -0.42, 1.3], ["Ge", 0.17, 1.56, -3.47], ["Ge", -2.44, 1.26, 2.74], ["Ge", 2.79, 1.36, 2.83], ["As", 3.34, -2.16, 1.38], ["Ge", 2.5, -1.0, -3.44], ["Se", -3.42, 2.38, -1.58], ["As", 4.12, -0.19, -1.77], ["Ge", -0.03, 3.78, 2.56]], "0": [["As", -1.76, -0.99, 1.27], ["As", 0.81, -1.11, -2.01], ["Se", 1.2, 1.93, 0.91], ["Se", -1.58, 1.56, -1.7], ["As", 1.59, -2.68, 1.18], ["Ge", -0.05, -1.84, 2.82], ["Ge", -0.24, 0.59, -3.43], ["Ge", 2.34, 0.74, 2.67], ["As", -0.91, -2.88, -2.03], ["As", 3.37, -0.95, 1.22], ["Ge", -2.87, 0.7, 2.63], ["Ge", -0.02, 3.27, 2.44], ["Se", 3.49, 1.57, -1.72], ["Se", 0.77, -0.13, 4.23], ["As", -3.51, -2.79, 1.19], ["Se", -4.25, 1.67, 0.95]]}}}, "notes": {"on all the methods": ["Charges from +3 to 0 were calculated, in a supercell of 48 atoms whose images lie 10.2 Å apart. There, at one mean-value k-point, away from Γ, VASP relaxed 115 defect structures with PBEsol, and then, with r²SCAN+rVV10, the best at each charge that the defect held. A relaxation stops, often at its first step in the second functional, once it is predicted to gain under 4 meV more in the first or 8 meV in the second (16 after its first step), and that gain is counted. One that runs out of steps may have up to 50 meV left. The size correction (after Kumagai and Oba) uses a static permittivity of 7.4 to 12.9 by axis. Of the structures in PBEsol, 72 began from random places, at charges of +2, +1 and 0, and one of these came to no usable end. An earlier best structure at each such charge was also relaxed further in PBEsol, towards a tolerance of 0.2 meV. Where PBEsol left other forms near the best there, the lowest few were relaxed in r²SCAN+rVV10 too. Last, three in PBEsol began from the best structure of a nearby charge. That stage, with its finds carried to nearby charges, lowered the first supercell's own state by 0.06 eV at 0. Since the first supercell's size can decide between close structures, three more of them, at charges of +2 and 0, were relaxed in r²SCAN+rVV10 in a larger one too. No clearly lower state came of that.", "Only its likeliest places and some random ones were calculated, so a lower one may have been missed.", "A guest that takes a host atom's site, and leaves that atom between the others, can count as this defect too, but the search often misses such forms. The values aren't compared with those of the two as separate defects, which may cost less.", "Only the nearest neighbours are listed, so longer bonds may be left out.", "Every value leaves out spin–orbit coupling, which in r²SCAN+rVV10 narrows the host's gap by 0.02 eV (1%).", "The host was relaxed with its symmetry kept. On a coarser k-mesh that both codes took, VASP's gap with the supercell's PAW files differs from our DFT code's in HSE06 by −0.019 eV (−0.8%), and in DD-RSH-CAM by −0.036 eV (−1.5%).", "DD-RSH-CAM's share of exact exchange comes from the electronic permittivity in r²SCAN, and wasn't made self-consistent. Fitted to the screening in the random-phase approximation on r²SCAN's bands, its inverse range is 1.19 Å⁻¹.", "The search can still miss a lower structure. In 91 settled defects of a random sample, twelve further random starting structures at each charge that they held lowered the least energy at some Fermi level by over 0.1 eV in 11, in r²SCAN's first supercell. The median of those falls was 0.4 eV (17% of the gap), and the largest 1.9 eV. Counting unstable charges too, 27 of 424 states fell by over 0.1 eV. This record's search had one more round than was tested there, and how often that still misses a structure wasn't measured.", "At a charge of 0, the search's last stage replaced its earlier state, for a gain of under 0.5 eV. That earlier state could still be the lower in a larger supercell or a hybrid.", "To scale any error here, 0.1 eV is 4.4% of this crystal's gap in HSE06. The tests and other runs of ours that the methods' notes cite mostly used earlier builds of the programs."], "on r²SCAN+rVV10": ["Aligned by the mean electrostatic potential, HSE06's valence-band top lies 0.23 eV below r²SCAN+rVV10's, and its conduction-band bottom 0.24 eV above r²SCAN+rVV10's, whose gap is 1.80 eV with the supercell's settings. Unless it is said below, a deep level stays put while those edges move, so its depth changes by that edge's shift.", "With r²SCAN+rVV10, VASP also relaxed the states that are stable or nearly so in a larger supercell, of 96 atoms whose images lie 14.4 Å apart, and corrected them likewise. That changed their energies by +0.18 eV at +2, +0.05 eV at +1 and +0.04 eV at 0. The results include those changes, while the structures and the relaxation that follows a capture are the first cell's. Any other charge takes the change of the nearest one that was repeated. Counting from the valence-band top, the first cell alone gave (+2/+1) at 0.59 eV; (+1/0) at 0.74 eV. A still larger cell might move (+2/+1) by up to as much again, either way.", "At a charge of +2, it has 3 As at 2.39 to 2.57 Å and 1 Se at 2.57 Å. At a charge of +1, with one unpaired electron and 45% of the atoms' spin on one Pd, it has 3 As at 2.40 to 2.65 Å and 1 Se at 2.62 Å. At a charge of 0, it has 2 As at 2.39 to 2.44 Å and 2 Se at 2.45 to 2.80 Å.", "From its element at 0 K, whatever else that would form, it costs 0.86 eV less.", "Of that relaxation, 0.03 eV is the correction for the cell's size, mostly for the ions' polarisation beyond it. The motion and its forces are only those within the cell. By the forces that set off that motion, the phonons' mean energy is 11 meV. That makes the band 0.13 eV wide at half its height in the cold, and 0.29 eV at 300 K. The two states' parabolas cross 1.3 eV up, which is the classical barrier to capture without light. Any error in HSE06's gap passes into these energies. The two charges' structures weren't found in matching places and orientations, and copies that are alike in the crystal can differ in energy in this supercell at its one k-point. So the final state was relaxed again from its copy nearest the initial structure, and ended 0.10 eV higher. The forces lead towards that copy, so the relaxation and distance above are to it. Stiff modes rule the phonons' mean energy, and far softer ones the atoms' motion, so that Huang–Rhys factor can't be trusted. This isn't the light of a transition within Pd's own d or f shells, which wasn't calculated. In our tests of an earlier version of this method in GaN, emission peaks were 0.15 to 0.9 eV too low, or 4 to 26% of its gap.", "At a charge of +2 at least one starting structure didn't settle, or moved atoms too far out for this cell, and is left out. Where Pd has a partly filled d or f shell, its levels are less sure, since r²SCAN misplaces such a shell. No run was made at a negative charge, since the search stops where PBEsol shows no level of the defect's own for more electrons, so such a state isn't ruled out. The search stops at a charge of +3, though the defect may have more electrons to lose. So a level may be missing, and the formation energy too high where the Fermi level is low. Runs beyond it were made, but some didn't settle or moved atoms too far out for this cell.", "The chemical potentials rest on energies at 0 K in r²SCAN+rVV10, by our DFT code, of the elements, the host and any competing phases, each relaxed within its symmetry and searched for lower magnetic states in small cells. Those phases were picked from lists of known and predicted crystals by earlier calculations and learned potentials' estimates, so one may have been missed. Unmeasured cells that seem to be only the host with a little of the guest weren't counted.", "The potentials depend on a compound of which our lists have no measured structure. If it isn't really so stable, the defect would usually cost less."], "on HSE06": ["Our DFT code then relaxed the perfect cell and three of the defect's structures in HSE06, on the same lattice but without dispersion forces. The perfect cell's atoms moved by up to 0.03 Å, which gained 0.04 eV, and the defect's structures were given the same moves beforehand. The valence-band top and the gap of 2.29 eV are HSE06's by our DFT code for the crystal's own cell, whose atoms were relaxed likewise, but on a k-mesh and with its symmetry kept. That widened the gap by 0.02 eV.", "At each structure's end our DFT code searched for a lower electronic state, with the net spin free. The atoms were held in that search, so it can miss a state that is lower only once they have moved. For the states that count it found none more than 0.03 eV lower.", "With r²SCAN+rVV10, VASP also relaxed the states that are stable or nearly so in a larger supercell, of 96 atoms whose images lie 14.4 Å apart, and corrected them likewise. That changed their energies by +0.18 eV at +2, +0.05 eV at +1 and +0.04 eV at 0. HSE06 wasn't run in that cell, and its energies at those charges are given the same changes. A still larger cell might move a level by up to as much again, either way. Any other charge takes the change of the nearest one that was repeated.", "As the Fermi level rises through the gap, the defect's charge goes from +2 to +1, then 0. (+2/+1) lies 0.45 eV above the valence-band top and 1.84 eV below the conduction-band bottom. (+1/0) lies 0.82 eV above the valence-band top and 1.47 eV below the conduction-band bottom. No negative state was found to be stable in the gap.", "Counting from the valence-band top, the study from r²SCAN+rVV10's energies, in HSE06's gap of 2.27 eV on r²SCAN's structure, has (+2/+1) at 0.45 eV; (+1/0) at 0.74 eV.", "At a charge of +2, it has 3 As at 2.39 to 2.55 Å and 1 Se at 2.56 Å. At a charge of +1, with one unpaired electron and 39% of the atoms' spin on one Pd, it has 3 As at 2.40 to 2.67 Å and 1 Se at 2.62 Å. At a charge of 0, it has 2 As at 2.40 to 2.45 Å and 2 Se at 2.46 to 2.82 Å.", "The defect's own relaxation in HSE06 gained 0.04 eV at +2, 0.03 eV at +1 and 0.01 eV at 0.", "At a charge of +1 the defect can capture an electron from the conduction-band bottom, which frees 1.47 eV. The atoms then move, by 14.5 amu^½ Å in mass-weighted distance, and give 0.33 eV to phonons, so the emission peaks at 1.14 eV. Of that relaxation, 0.03 eV is the correction for the cell's size, mostly for the ions' polarisation beyond it. The motion and its forces are only those within the cell. By the forces that set off that motion, the phonons' mean energy is 12 meV. That makes the band 0.15 eV wide at half its height in the cold, and 0.31 eV at 300 K. The two states' parabolas cross 1.0 eV up, which is the classical barrier to capture without light. Any error in HSE06's gap passes into these energies. The two charges' structures weren't found in matching places and orientations, and copies that are alike in the crystal can differ in energy in this supercell at its one k-point. So the final state was relaxed again from its copy nearest the initial structure, and ended 0.09 eV higher. The forces lead towards that copy, so the relaxation and distance above are to it. Stiff modes rule the phonons' mean energy, and far softer ones the atoms' motion, so that Huang–Rhys factor can't be trusted. This isn't the light of a transition within Pd's own d or f shells, which wasn't calculated. This hybrid's light, as it's calculated here, wasn't checked against measurement.", "At a charge of +2 at least one starting structure didn't settle, or moved atoms too far out for this cell, and is left out. Where Pd has a partly filled d or f shell, its levels are less sure, since its starting structures and spins come from semilocal functionals, and a hybrid too can misplace such a shell. No run was made at a negative charge, since the search stops where PBEsol shows no level of the defect's own for more electrons, so such a state isn't ruled out. The search stops at a charge of +3, though the defect may have more electrons to lose. So a level may be missing where the Fermi level is low. Runs beyond it were made, but some didn't settle or moved atoms too far out for this cell."], "on DD-RSH-CAM": ["Our DFT code then relaxed the perfect cell and three of the defect's structures in DD-RSH-CAM, on the same lattice but without dispersion forces. The perfect cell's atoms moved by up to 0.02 Å, which gained 0.03 eV, and the defect's structures were given the same moves beforehand. The valence-band top and the gap of 2.46 eV are DD-RSH-CAM's by our DFT code for the crystal's own cell, whose atoms were relaxed likewise, but on a k-mesh and with its symmetry kept. That widened the gap by 0.01 eV. DD-RSH-CAM's share of exact exchange falls from 100% at short range to 12% at long range, which is the inverse of the crystal's electronic permittivity, and is half way between at 0.4 Å.", "At each structure's end our DFT code searched for a lower electronic state, with the net spin free. The atoms were held in that search, so it can miss a state that is lower only once they have moved. For the states that count it found none more than 0.03 eV lower.", "With r²SCAN+rVV10, VASP also relaxed the states that are stable or nearly so in a larger supercell, of 96 atoms whose images lie 14.4 Å apart, and corrected them likewise. That changed their energies by +0.18 eV at +2, +0.05 eV at +1 and +0.04 eV at 0. DD-RSH-CAM wasn't run in that cell, and its energies at those charges are given the same changes. A still larger cell might move a level by up to as much again, either way. Any other charge takes the change of the nearest one that was repeated.", "No negative state was found to be stable in the gap.", "Counting from the valence-band top, the study from r²SCAN+rVV10's energies, in HSE06's gap of 2.3 eV, has (+2/+1) at 0.45 eV; (+1/0) at 0.74 eV.", "At a charge of +2, it has 3 As at 2.39 to 2.55 Å and 1 Se at 2.57 Å. At a charge of +1, with one unpaired electron and 47% of the atoms' spin on one Pd, it has 3 As at 2.41 to 2.69 Å and 1 Se at 2.64 Å. At a charge of 0, it has 2 As at 2.40 to 2.45 Å and 2 Se at 2.46 to 2.83 Å.", "The defect's own relaxation in DD-RSH-CAM gained 0.04 eV at +2, 0.04 eV at +1 and 0.02 eV at 0.", "Of that relaxation, 0.03 eV is the correction for the cell's size, mostly for the ions' polarisation beyond it. The motion and its forces are only those within the cell. By the forces that set off that motion, the phonons' mean energy is 12 meV. That makes the band 0.15 eV wide at half its height in the cold, and 0.32 eV at 300 K. The two states' parabolas cross 0.99 eV up, which is the classical barrier to capture without light. Any error in DD-RSH-CAM's gap passes into these energies. The two charges' structures weren't found in matching places and orientations, and copies that are alike in the crystal can differ in energy in this supercell at its one k-point. So the final state was relaxed again from its copy nearest the initial structure, and ended 0.09 eV higher. The forces lead towards that copy, so the relaxation and distance above are to it. Stiff modes rule the phonons' mean energy, and far softer ones the atoms' motion, so that Huang–Rhys factor can't be trusted. This isn't the light of a transition within Pd's own d or f shells, which wasn't calculated. This hybrid's light, as it's calculated here, wasn't checked against measurement.", "At a charge of +2 at least one starting structure didn't settle, or moved atoms too far out for this cell, and is left out. Where Pd has a partly filled d or f shell, its levels are less sure, since its starting structures and spins come from semilocal functionals, and a hybrid too can misplace such a shell. No run was made at a negative charge, since the search stops where PBEsol shows no level of the defect's own for more electrons, so such a state isn't ruled out. The search stops at a charge of +3, though the defect may have more electrons to lose. So a level may be missing where the Fermi level is low. Runs beyond it were made, but some didn't settle or moved atoms too far out for this cell."]}, "run_times": ["HSE06 single point, with a search for lower states, in our DFT code, 2 runs (48 to 49 atoms): 132 to 302 s each on 8 vCPUs (AMD EPYC, Intel Xeon).", "HSE06 relaxation, with a search for lower states, in our DFT code, 5 runs (48 to 49 atoms): 194 to 780 s each on 8 vCPUs (AMD EPYC, Intel Xeon).", "HSE06 band edges of the host in our DFT code, 2 runs (24 atoms): 48 to 101 s each on 16 vCPUs (AMD EPYC, Intel Xeon).", "HSE06 relaxation of the host's own cell in our DFT code (24 atoms): 262 s on 8 vCPUs (Intel Xeon).", "DD-RSH-CAM single point, with a search for lower states, in our DFT code, 2 runs (48 to 49 atoms): 180 to 253 s each on 8 vCPUs (AMD EPYC, Intel Xeon).", "DD-RSH-CAM relaxation, with a search for lower states, in our DFT code, 5 runs (48 to 49 atoms): 277 to 1,343 s each on 8 vCPUs (AMD EPYC, Intel Xeon).", "DD-RSH-CAM band edges of the host in our DFT code, 2 runs (24 atoms): 71 to 230 s each on 16 vCPUs (AMD EPYC, Intel Xeon).", "DD-RSH-CAM relaxation of the host's own cell in our DFT code (24 atoms): 362 s on 8 vCPUs (Intel Xeon).", "HSE06 single point of a reference in our DFT code (1 atoms): 12 s on 8 vCPUs (AMD EPYC).", "r²SCAN+rVV10 single point, with a search for lower states, in our DFT code, 4 runs (48 to 49 atoms): 36 to 152 s each on 8 vCPUs (AMD EPYC, Intel Xeon).", "r²SCAN+rVV10 single point of a reference in our DFT code (1 atoms): 4 s on 8 vCPUs (AMD EPYC).", "G₀W₀ of the host in our DFT code (24 atoms): 38 s on 16 vCPUs (AMD EPYC).", "G₀W₀ of a doped supercell in our DFT code, 2 runs (49 atoms): 73 to 135 s each on 16 vCPUs (AMD EPYC, Intel Xeon)."]}